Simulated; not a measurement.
{"formula": "Sr2SnVO6", "space_group": "P2_1/c", "property": "Bader charges", "method": {"name": "r²SCAN+U (U = 1 eV on V), with Bader's analysis of the density", "program": "our DFT code", "known_error": "In our tests on over 100 crystals, our DFT code's and VASP's mean charges of an element differed by 0.01 e in the median, and by about 0.3 e at most, in perchlorates, where our DFT code's match a calculation with all the electrons."}, "notes": ["A Bader charge is not an oxidation state: in a salt it's usually smaller, and in an alloy it also counts how the atoms share the space.", "Our own script averages the atoms' charges, and gives any maximum of the density on a bond between two like atoms of a non-metal or metalloid to those atoms.", "The values leave out spin–orbit coupling.", "The remaining notes are on the crystal's structure and ground state.", "r²SCAN+U can choose the wrong magnetic order, or give one to a crystal that really has none.", "A U can give moments to a compound with one d electron that really has none, as it does the metal SrVO₃, and VO₂, whose ions really pair."], "structure": {"cell": {"a": 5.597, "b": 5.574, "c": 9.701, "beta": 124.97}, "sites": [["Sr", "4e", 0.2533, 0.0103, 0.7509], ["Sn", "2a", 0, 0, 0], ["V", "2d", 0.5, 0, 0.5], ["O", "4e", 0.2036, 0.0047, 0.2539], ["O", "4e", 0.2735, 0.723, 0.0237], ["O", "4e", 0.2977, 0.2382, 0.0285]], "relaxed_in": "r²SCAN+U (U = 1 eV on V)", "starting_structure": "a calculated one from the Alexandria database"}, "values": {"mean_charges_e": {"Sr": 1.63, "Sn": 2.57, "V": 2.24, "O": -1.34}, "mean_basin_volumes_Å3": {"Sr": 15.6, "Sn": 9.4, "V": 6.8, "O": 12.8}}, "ground_state": {"method": "r²SCAN+U", "program": "our DFT code", "energy_above_hull_meV_per_atom": 49, "magnetic_order": "ferromagnetic"}, "run_times": {"this_property": ["Our DFT code, r²SCAN+U single point with Bader charges (20 atoms, 192 k-points, spin-polarised): 54 s on 16 vCPUs (AMD EPYC)."]}}